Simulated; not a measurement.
{"material": "amorphous SiO₂/largely crystalline HfO₂ with an oxide layer of 75% Ba and 25% Mg", "family": "dipole layers between amorphous silica and largely crystalline hafnia", "design": {"dopant": "Ba", "codopant": "Mg", "share": 25}, "added_cations_1e14_per_cm2": {"Ba": 5.44, "Mg": 1.81}, "method": "Learned potentials made this structure. NEP89 quenched the two films, and PET-MAD relaxed them, and then, with every mass set to 25 u, melted the middle of the stack at 5000 K, held it at 3200 K for 4.5 ps, cooled it to 1400 K in 9 ps and then to 100 K, and relaxed it. r²SCAN at 500 eV (PAW, Γ point, dipole correction) then relaxed it for up to 12 steps, towards 0.12 eV/Å. Atoms tagged 0 stayed where the potentials put them, and those tagged 2 moved as one body. The undoped stacks' and crystalline oxides' values were calculated beforehand in the DFT code, with the same PAW files. A threshold shift is the vacuum step of a blank, which is the same stack with a layer of HfO₂, less this stack's.", "check_against_measurements": "This method missed its check: for six elements, differences between mean shifts were 0.32 V off, where 0.25 was allowed and predicting no change gives 0.44. That supports a large change's direction, and not its size. The other quantities are unchecked. No measured shift was compared for Ba.", "limits": "There is no silicon channel, gate metal or fixed charge, and the layer was put at the interface by hand. The potentials have no explicit long-range electrostatics. PET-MAD's energies favour large dipoles more than r²SCAN's do, so it probably exaggerates differences between layers. The slab's free faces can set its gap. The melt's height is fixed by an assumed volume for each oxide, which the added thickness mostly repeats.", "note": "This is one small glass. Its step scatters from glass to glass by 0.6 to 1.2 V, depending on the layer, so only the mean of many is a prediction. A state's shares are as the DFT code divides it among the atoms, and another division would give other shares.", "zero_of_the_shifts": "The blank only adds HfO₂ to HfO₂, which should shift nothing, yet its vacuum step lies 0.26 ± 0.05 V from that of the stack with no layer, for an unknown cause. So the zero of these shifts is unsure by about that much, and those from the blank were mostly more negative than the measured ones.", "threshold_shift_of_all_cells_V": {"mean": -1.314, "standard_error": 0.082, "cells": 126, "mean_from_the_stack_with_no_layer": -1.048}, "r2SCAN": {"vacuum_step_hafnia_less_silica_eV": 0.421, "slab_gap_eV": 3.471, "highest_filled_state_shares": {"O": 0.94, "Si": 0.0, "Hf": 0.02, "Ba": 0.03, "Mg": 0.01}, "lowest_empty_state_shares": {"O": 0.69, "Si": 0.23, "Hf": 0.0, "Ba": 0.07, "Mg": 0.01}, "threshold_shift_V": -1.817, "largest_force_left_eV_per_angstrom": 0.084, "dopants": {"Ba": {"effective_coordination_number": 4.91, "oxygen_bond_angstrom": 2.663, "share_of_its_oxygens_on_Si": 0.27, "share_of_its_oxygens_on_Hf": 0.82}, "Mg": {"effective_coordination_number": 4.35, "oxygen_bond_angstrom": 2.026, "share_of_its_oxygens_on_Si": 0.0, "share_of_its_oxygens_on_Hf": 0.89}}, "Si_O_Si_bridges": 45, "oxygens_on_one_Si": 6, "O_O_bonds": 0}, "structure_from_the_learned_potentials": {"cell_angstrom": [10.5, 10.5, 29.0], "elements": "O O Si O Si O O O O O Si Si O O O O O O O Si O O Si O O O O O Si O O O O Si O Si O Si O O Si O O O Si O O O Si O Si Si Si Si Si O O O O O O O O O Si Si Si Si O Si O Si O O O Hf O O O O O O O Hf Hf O O O O O Hf Hf O O O O O O Hf Hf O O Hf O Hf O O Hf Hf O Hf Hf O O Hf O Hf O O Hf O O O O O O Hf O Hf O O Hf O O O Hf O Hf Hf O O Hf Hf O Ba Ba O O Ba O Ba Ba O Ba O Mg O O Mg O", "tags": "1110110010000111110001001100101010111010100110110100000000110000011111112122121211122221112122111121111112211221122212222121222211221112112221121111111111111111", "positions_angstrom": [[6.082, 5.716, 11.737], [10.203, 4.71, 9.385], [1.325, 0.71, 9.158], [2.556, 7.418, 8.576], [2.56, 2.038, 11.742], [6.765, 1.786, 12.079], [2.048, 0.667, 7.749], [3.734, 3.728, 5.816], [1.366, 9.633, 9.716], [0.396, 8.59, 7.532], [4.088, 7.032, 8.226], [5.14, 9.681, 6.697], [4.251, 5.845, 7.138], [7.014, 1.647, 16.247], [4.141, 2.259, 11.982], [8.847, 2.146, 10.666], [0.178, 7.375, 9.794], [0.706, 5.764, 11.618], [7.866, 5.01, 7.427], [4.957, 4.532, 6.5], [5.914, 10.472, 7.898], [8.227, 10.494, 9.174], [1.022, 4.642, 8.389], [4.654, 8.32, 7.436], [5.343, 1.186, 14.178], [6.375, 8.957, 10.095], [7.579, 8.41, 7.727], [7.849, 2.363, 8.166], [8.249, 2.431, 12.15], [9.134, 9.117, 5.655], [9.222, 1.964, 13.3], [1.551, 3.405, 7.478], [7.075, 4.289, 9.79], [1.189, 8.236, 8.88], [4.732, 7.921, 11.851], [10.101, 5.994, 10.408], [7.072, 8.975, 12.774], [7.139, 3.821, 8.246], [3.409, 5.742, 11.618], [9.204, 5.132, 5.284], [2.082, 4.958, 11.177], [6.347, 9.361, 5.621], [3.873, 10.435, 6.024], [2.175, 4.88, 9.532], [5.952, 9.082, 11.693], [7.524, 7.031, 5.54], [7.509, 7.052, 16.18], [2.202, 1.509, 10.241], [2.306, 0.413, 6.166], [1.898, 3.528, 11.876], [7.704, 5.474, 5.878], [7.001, 9.549, 8.722], [0.225, 5.644, 5.671], [2.143, 3.384, 5.936], [7.676, 8.526, 6.102], [5.615, 3.677, 7.717], [6.231, 4.824, 5.472], [2.024, 1.841, 5.432], [4.862, 6.579, 9.551], [10.373, 1.332, 8.848], [0.423, 7.21, 5.215], [0.58, 5.734, 7.265], [1.295, 9.807, 5.5], [1.266, 4.502, 5.107], [0.193, 8.676, 5.94], [4.778, 6.466, 11.158], [7.434, 5.044, 11.156], [8.792, 1.493, 9.209], [8.595, 6.174, 10.91], [5.323, 1.304, 12.583], [4.41, 1.842, 16.499], [5.621, 2.164, 15.492], [9.101, 6.776, 22.059], [2.153, 3.097, 15.347], [7.352, 9.528, 23.832], [5.604, 8.24, 23.452], [2.304, 6.273, 14.336], [2.106, 4.256, 21.869], [0.035, 4.386, 14.582], [3.855, 1.846, 23.891], [0.427, 6.55, 16.22], [0.126, 1.012, 15.409], [0.32, 5.62, 20.186], [9.108, 2.997, 23.457], [0.353, 0.412, 22.358], [5.609, 4.248, 21.872], [0.357, 1.846, 23.886], [8.975, 5.413, 18.178], [0.379, 10.222, 20.11], [2.869, 2.633, 18.983], [9.102, 8.24, 23.451], [8.974, 9.458, 19.689], [3.849, 9.53, 23.826], [7.353, 7.088, 23.879], [1.231, 4.647, 17.897], [5.676, 2.432, 19.093], [3.821, 5.229, 19.999], [7.367, 8.148, 19.865], [7.353, 5.657, 22.352], [0.669, 2.399, 14.217], [5.662, 10.403, 18.182], [3.894, 0.185, 20.229], [5.575, 9.093, 19.734], [6.156, 5.148, 17.92], [2.28, 9.359, 19.752], [3.85, 7.09, 23.878], [3.853, 4.285, 23.824], [1.909, 4.111, 19.744], [7.255, 1.238, 18.267], [0.349, 9.531, 23.823], [3.852, 5.659, 22.352], [7.345, 6.86, 18.097], [7.356, 5.174, 20.274], [7.357, 1.844, 23.893], [3.854, 0.412, 22.364], [0.355, 4.287, 23.82], [1.928, 5.007, 15.874], [5.607, 9.498, 21.874], [2.104, 6.778, 22.054], [5.608, 2.994, 23.459], [2.106, 1.526, 22.07], [7.387, 0.263, 20.209], [5.603, 6.772, 22.062], [1.793, 7.765, 18.55], [2.101, 9.502, 21.869], [9.106, 4.251, 21.869], [2.106, 2.998, 23.455], [5.606, 1.523, 22.077], [4.055, 1.211, 18.324], [8.457, 2.824, 18.537], [9.104, 1.526, 22.073], [7.355, 0.409, 22.366], [0.293, 2.992, 20.038], [8.824, 0.044, 17.997], [3.836, 8.12, 20.103], [2.102, 8.242, 23.448], [3.364, 6.046, 16.818], [5.634, 4.32, 19.606], [0.352, 5.661, 22.347], [7.358, 4.284, 23.827], [9.097, 9.501, 21.872], [9.185, 4.184, 19.774], [0.223, 6.518, 18.191], [0.354, 7.091, 23.874], [1.986, 8.608, 16.017], [0.501, 1.582, 17.828], [0.196, 8.341, 13.888], [8.031, 4.056, 12.266], [8.584, 9.658, 14.791], [2.534, 10.368, 17.986], [5.275, 6.137, 15.189], [1.912, 8.888, 12.372], [4.959, 10.381, 11.884], [8.299, 4.139, 15.966], [1.802, 1.159, 12.847], [0.308, 6.399, 14.144], [9.379, 7.968, 18.389], [5.484, 7.705, 18.202], [3.77, 6.784, 18.592], [5.866, 3.68, 15.03]]}, "structure_after_r2SCAN": {"cell_angstrom": [10.5, 10.5, 29.0], "elements": "O O Si O Si O O O O O Si Si O O O O O O O Si O O Si O O O O O Si O O O O Si O Si O Si O O Si O O O Si O O O Si O Si Si Si Si Si O O O O O O O O O Si Si Si Si O Si O Si O O O Hf O O O O O O O Hf Hf O O O O O Hf Hf O O O O O O Hf Hf O O Hf O Hf O O Hf Hf O Hf Hf O O Hf O Hf O O Hf O O O O O O Hf O Hf O O Hf O O O Hf O Hf Hf O O Hf Hf O Ba Ba O O Ba O Ba Ba O Ba O Mg O O Mg O", "tags": "1110110010000111110001001100101010111010100110110100000000110000011111112122121211122221112122111121111112211221122212222121222211221112112221121111111111111111", "positions_angstrom": [[6.063, 5.693, 11.728], [10.183, 4.696, 9.359], [1.321, 0.706, 9.159], [2.556, 7.418, 8.576], [2.466, 1.971, 11.737], [6.63, 1.854, 12.103], [2.048, 0.667, 7.749], [3.734, 3.728, 5.816], [1.35, 9.632, 9.712], [0.396, 8.59, 7.532], [4.088, 7.032, 8.226], [5.14, 9.681, 6.697], [4.251, 5.845, 7.138], [6.874, 1.059, 16.198], [4.021, 2.161, 12.092], [8.761, 2.131, 10.672], [0.188, 7.354, 9.789], [0.673, 5.72, 11.612], [7.866, 5.01, 7.427], [4.957, 4.532, 6.5], [5.914, 10.472, 7.898], [8.222, 10.49, 9.172], [1.022, 4.642, 8.389], [4.654, 8.32, 7.436], [5.221, 0.756, 14.088], [6.394, 8.864, 10.042], [7.579, 8.41, 7.727], [7.849, 2.363, 8.166], [8.141, 2.408, 12.15], [9.134, 9.117, 5.655], [9.083, 1.86, 13.279], [1.551, 3.405, 7.478], [7.074, 4.29, 9.783], [1.189, 8.236, 8.88], [4.699, 7.902, 11.807], [10.09, 5.973, 10.394], [7.052, 8.947, 12.706], [7.139, 3.821, 8.246], [3.398, 5.694, 11.613], [9.204, 5.132, 5.284], [2.057, 4.913, 11.204], [6.347, 9.361, 5.621], [3.873, 10.435, 6.024], [2.153, 4.869, 9.546], [5.935, 9.041, 11.623], [7.524, 7.031, 5.54], [7.403, 6.48, 16.191], [2.225, 1.529, 10.188], [2.306, 0.413, 6.166], [1.841, 3.474, 11.856], [7.704, 5.474, 5.878], [7.001, 9.549, 8.722], [0.225, 5.644, 5.671], [2.143, 3.384, 5.936], [7.676, 8.526, 6.102], [5.615, 3.677, 7.717], [6.231, 4.824, 5.472], [2.024, 1.841, 5.432], [4.844, 6.54, 9.544], [10.365, 1.337, 8.872], [0.423, 7.21, 5.215], [0.58, 5.734, 7.265], [1.295, 9.807, 5.5], [1.266, 4.502, 5.107], [0.193, 8.676, 5.94], [4.753, 6.437, 11.153], [7.425, 5.038, 11.156], [8.779, 1.491, 9.217], [8.584, 6.165, 10.892], [5.242, 1.185, 12.545], [4.267, 1.294, 16.449], [5.496, 1.637, 15.472], [8.958, 6.206, 22.015], [2.158, 2.752, 15.134], [7.209, 8.958, 23.788], [5.462, 7.669, 23.409], [2.21, 5.876, 14.262], [1.963, 3.686, 21.825], [-0.04, 4.072, 14.588], [3.713, 1.276, 23.847], [0.371, 6.175, 16.197], [-0.147, 0.872, 15.423], [0.18, 5.06, 20.133], [8.965, 2.427, 23.413], [0.21, -0.158, 22.314], [5.467, 3.677, 21.828], [0.214, 1.276, 23.842], [8.881, 4.827, 18.108], [0.231, 9.66, 20.062], [2.718, 2.093, 18.924], [8.96, 7.67, 23.407], [8.825, 8.885, 19.664], [3.706, 8.96, 23.783], [7.21, 6.518, 23.835], [1.182, 4.173, 17.82], [5.541, 1.866, 19.055], [3.687, 4.674, 19.952], [7.217, 7.586, 19.865], [7.21, 5.086, 22.309], [0.532, 2.14, 14.181], [5.51, 9.845, 18.126], [3.758, -0.36, 20.184], [5.439, 8.541, 19.7], [6.006, 4.575, 17.886], [2.147, 8.809, 19.73], [3.708, 6.52, 23.835], [3.711, 3.715, 23.781], [1.783, 3.587, 19.692], [7.112, 0.663, 18.238], [0.206, 8.961, 23.779], [3.709, 5.089, 22.309], [7.227, 6.284, 18.107], [7.218, 4.632, 20.209], [7.215, 1.274, 23.85], [3.711, -0.158, 22.321], [0.212, 3.716, 23.776], [1.838, 4.594, 15.792], [5.464, 8.928, 21.83], [1.961, 6.208, 22.011], [5.465, 2.424, 23.415], [1.964, 0.956, 22.027], [7.242, -0.299, 20.154], [5.46, 6.202, 22.018], [1.666, 7.214, 18.56], [1.958, 8.932, 21.825], [8.963, 3.681, 21.825], [1.964, 2.428, 23.411], [5.464, 0.953, 22.034], [3.919, 0.671, 18.298], [8.322, 2.24, 18.514], [8.961, 0.956, 22.029], [7.212, -0.161, 22.322], [0.168, 2.46, 19.963], [8.66, -0.56, 17.928], [3.71, 7.572, 20.076], [1.96, 7.672, 23.404], [3.265, 5.654, 16.75], [5.492, 3.753, 19.57], [0.21, 5.091, 22.303], [7.215, 3.714, 23.783], [8.955, 8.931, 21.828], [9.046, 3.63, 19.731], [0.106, 5.991, 18.143], [0.211, 6.52, 23.831], [2.143, 8.025, 16.04], [0.34, 0.98, 17.885], [0.13, 8.063, 13.914], [8.01, 4.047, 12.272], [8.488, 9.368, 14.873], [2.402, 9.821, 17.956], [5.224, 5.589, 15.213], [1.744, 8.751, 12.419], [4.98, 10.365, 11.647], [8.219, 3.522, 15.96], [1.612, 1.014, 12.7], [0.218, 6.114, 14.162], [9.221, 7.376, 18.42], [5.372, 7.146, 18.172], [3.652, 6.239, 18.586], [5.789, 3.152, 15.041]]}, "run_times": ["melt and quench of 2 cells with the learned potential PET-MAD, 64 runs (160 atoms): 1,938 to 5,224 s each on 4 vCPUs (AMD EPYC, Intel Xeon).", "r²SCAN relaxation, 127 runs (160 atoms): 118 to 1,087 s each on 16 vCPUs (AMD EPYC, Intel Xeon).", "HSE06 single point, 4 runs (160 atoms): 480 to 941 s each on 16 vCPUs (AMD EPYC, Intel Xeon)."]}